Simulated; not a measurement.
{"series": "the reactions of one O vacancy (at O185, a vacancy of O) in a stack of amorphous SiO₂ on β-Ga₂O₃(-201), by the reagent", "what_changes": "the reagent", "about": "These values are gathered from the members' own records, and the series may have further members that aren't given here. A pair of members is compared in the methods that have both. The methods disagree on it if two put it in opposite orders, each by more than any stated margin, and it's otherwise too close to tell if one is within that margin. Signs are counted likewise. A percentage is null where the mean size is within the margin. Agreement between methods doesn't show that they're right.", "quantities": [{"quantity": "the barrier from the start, in eV", "methods_and_checks": [{"for": ["H that leaves", "a proton that strips its H"], "about": "Plane-wave PAW DFT, with waves that fade out about a cutoff of 510 eV and end at 561, the one k-point (¼, ¼, ¼) and 0.01 eV of Gaussian smearing. A learned potential proposed each route, and r²SCAN and HSE06 each relaxed its ends and its elastic band, unless a member's note says otherwise. The other hybrids are single points on HSE06's path, and the other functionals on r²SCAN's. Each member has its own lowest route, so the partner atoms can differ, as well as what the series changes. A route has a start and an end. Each is this route's own local minimum, with the reactants or the products side by side, and their lowest form can lie well under it. Against 10 measured activation energies of H₂'s reaction with dangling bonds and of the H's loss, with zero-point terms, HSE06 was 0.35 eV off on average (16% of their size). That missed our marks, but beat predicting no change between like cases. The others' mean misses were: HISS 0.36 eV (17%), r²SCAN 0.39 eV (18%). At the Si and Ge of a channel, its barriers counted from H₂ in the gas were on average 0.33 eV too low (21%), and its energies to free an H atom 0.48 eV too high (18%). Some of the measured barriers count from H₂ dissolved in the oxide, which could move that first error by 0.1 eV (6%) either way. Those are all in Si, SiGe, SiC or SiO₂, and no other material's, passivant's or step's energy was checked. On amorphous SiO₂ on β-Ga₂O₃(-201): In HSE06 the clean stack has filled states on O up to 0.4 eV over the crystal's valence edge, which can take a hole from a defect."}, {"for": ["H₂"], "about": "Plane-wave PAW DFT, with waves that fade out about a cutoff of 510 eV and end at 561, the one k-point (¼, ¼, ¼) and 0.01 eV of Gaussian smearing. A learned potential proposed each route, and r²SCAN and HSE06 each relaxed its ends and its elastic band, unless a member's note says otherwise. The other hybrids are single points on HSE06's path, and the other functionals on r²SCAN's. Each member has its own lowest route, so the partner atoms can differ, as well as what the series changes. A route has a start and an end. Each is this route's own local minimum, with the reactants or the products side by side, and their lowest form can lie well under it. A site alone was relaxed once from the clean stack's structure, with no search for lower forms. Against 10 measured activation energies of H₂'s reaction with dangling bonds and of the H's loss, with zero-point terms, HSE06 was 0.35 eV off on average (16% of their size). That missed our marks, but beat predicting no change between like cases. The others' mean misses were: HISS 0.36 eV (17%), r²SCAN 0.39 eV (18%). At the Si and Ge of a channel, its barriers counted from H₂ in the gas were on average 0.33 eV too low (21%), and its energies to free an H atom 0.48 eV too high (18%). Some of the measured barriers count from H₂ dissolved in the oxide, which could move that first error by 0.1 eV (6%) either way. Those are all in Si, SiGe, SiC or SiO₂, and no other material's, passivant's or step's energy was checked. On amorphous SiO₂ on β-Ga₂O₃(-201): In HSE06 the clean stack has filled states on O up to 0.4 eV over the crystal's valence edge, which can take a hole from a defect."}], "members": [{"member": "H that leaves", "note": "The step is H in the O vacancy → the vacancy + H on a nearby anion, in a cell of charge +1. In HSE06 and r²SCAN the program warned that an end may lie above its minimum, which would make the barrier from it too low. In HSE06 the path from the end has to climb at least 1.01 eV out of a well past the top, which is more than its barrier. So no rate is given that way. In HSE06 the path passes a well of at least 1.01 eV, so it is more than one step, and only one of its tops was climbed. In HSE06 and r²SCAN the path dips at least 0.20 eV under its start on that side of the top, so the barrier from that dip is higher. In r²SCAN the path from the end has to climb at least 0.88 eV out of a well past the top, which is more than its barrier. So no rate is given that way. In r²SCAN the path passes a well of at least 0.88 eV, so it is more than one step, and only one of its tops was climbed. In r²SCAN another route's end, with the products placed otherwise, lies 2.15 eV under this one's, so the barrier from there is that much higher.", "HSE06": 2.72, "HISS": 3.07, "r²SCAN": 2.71}, {"member": "H₂", "note": "The step is the O vacancy + H₂ → 2 H on its cations.", "HSE06": 0.34, "HISS": 0.34, "r²SCAN": 0.42, "r²SCAN+rVV10": 0.44, "RPBE": 0.45}, {"member": "a proton that strips its H", "note": "The step is H in the O vacancy + H on a nearby anion → the vacancy + H₂, in a cell of charge +2. In HSE06 and r²SCAN the program warned that an end may lie above its minimum, which would make the barrier from it too low. In HSE06 the path passes a well of at least 0.51 eV, so it is more than one step, and only one of its tops was climbed. In r²SCAN the path from the start has to climb at least 0.80 eV out of a well past the top, which is more than its barrier. So no rate is given that way. In r²SCAN the path passes a well of at least 0.80 eV, so it is more than one step, and only one of its tops was climbed. In r²SCAN another route's start, with the reactants placed otherwise, lies 0.10 eV under this one's, so the barrier from there is that much higher. In r²SCAN another route's end, with the products placed otherwise, lies 0.30 eV under this one's, so the barrier from there is that much higher.", "HSE06": 0.55, "HISS": 0.63, "r²SCAN": 0.54}], "agreement": {"margin": 0.05, "all methods": {"on_each_member's_sign": {"agree": 3, "disagree": 0}, "on_each_pair's_order": {"agree": 3, "disagree": 0}}, "HISS against HSE06": {"on_each_member's_sign": {"agree": 3, "disagree": 0}, "on_each_pair's_order": {"agree": 3, "disagree": 0}, "mean_difference": 0.143, "mean_absolute_difference_as_percent_of_the_mean_size": 11.9, "mean_absolute_difference_in_changes_between_members_as_percent_of_their_mean_size": 14.7}, "r²SCAN against HSE06": {"on_each_member's_sign": {"agree": 3, "disagree": 0}, "on_each_pair's_order": {"agree": 3, "disagree": 0}, "mean_difference": 0.02, "mean_absolute_difference_as_percent_of_the_mean_size": 2.8, "mean_absolute_difference_in_changes_between_members_as_percent_of_their_mean_size": 3.8}}}, {"quantity": "the reverse barrier, in eV", "methods_and_checks": [{"for": ["H that leaves", "a proton that strips its H"], "about": "Plane-wave PAW DFT, with waves that fade out about a cutoff of 510 eV and end at 561, the one k-point (¼, ¼, ¼) and 0.01 eV of Gaussian smearing. A learned potential proposed each route, and r²SCAN and HSE06 each relaxed its ends and its elastic band, unless a member's note says otherwise. The other hybrids are single points on HSE06's path, and the other functionals on r²SCAN's. Each member has its own lowest route, so the partner atoms can differ, as well as what the series changes. A route has a start and an end. Each is this route's own local minimum, with the reactants or the products side by side, and their lowest form can lie well under it. Against 10 measured activation energies of H₂'s reaction with dangling bonds and of the H's loss, with zero-point terms, HSE06 was 0.35 eV off on average (16% of their size). That missed our marks, but beat predicting no change between like cases. The others' mean misses were: HISS 0.36 eV (17%), r²SCAN 0.39 eV (18%). At the Si and Ge of a channel, its barriers counted from H₂ in the gas were on average 0.33 eV too low (21%), and its energies to free an H atom 0.48 eV too high (18%). Some of the measured barriers count from H₂ dissolved in the oxide, which could move that first error by 0.1 eV (6%) either way. Those are all in Si, SiGe, SiC or SiO₂, and no other material's, passivant's or step's energy was checked. On amorphous SiO₂ on β-Ga₂O₃(-201): In HSE06 the clean stack has filled states on O up to 0.4 eV over the crystal's valence edge, which can take a hole from a defect."}, {"for": ["H₂"], "about": "Plane-wave PAW DFT, with waves that fade out about a cutoff of 510 eV and end at 561, the one k-point (¼, ¼, ¼) and 0.01 eV of Gaussian smearing. A learned potential proposed each route, and r²SCAN and HSE06 each relaxed its ends and its elastic band, unless a member's note says otherwise. The other hybrids are single points on HSE06's path, and the other functionals on r²SCAN's. Each member has its own lowest route, so the partner atoms can differ, as well as what the series changes. A route has a start and an end. Each is this route's own local minimum, with the reactants or the products side by side, and their lowest form can lie well under it. A site alone was relaxed once from the clean stack's structure, with no search for lower forms. Against 10 measured activation energies of H₂'s reaction with dangling bonds and of the H's loss, with zero-point terms, HSE06 was 0.35 eV off on average (16% of their size). That missed our marks, but beat predicting no change between like cases. The others' mean misses were: HISS 0.36 eV (17%), r²SCAN 0.39 eV (18%). At the Si and Ge of a channel, its barriers counted from H₂ in the gas were on average 0.33 eV too low (21%), and its energies to free an H atom 0.48 eV too high (18%). Some of the measured barriers count from H₂ dissolved in the oxide, which could move that first error by 0.1 eV (6%) either way. Those are all in Si, SiGe, SiC or SiO₂, and no other material's, passivant's or step's energy was checked. On amorphous SiO₂ on β-Ga₂O₃(-201): In HSE06 the clean stack has filled states on O up to 0.4 eV over the crystal's valence edge, which can take a hole from a defect."}], "members": [{"member": "H that leaves", "note": "The step is H in the O vacancy → the vacancy + H on a nearby anion, in a cell of charge +1. In HSE06 and r²SCAN the program warned that an end may lie above its minimum, which would make the barrier from it too low. In HSE06 the path from the end has to climb at least 1.01 eV out of a well past the top, which is more than its barrier. So no rate is given that way. In HSE06 the path passes a well of at least 1.01 eV, so it is more than one step, and only one of its tops was climbed. In HSE06 and r²SCAN the path dips at least 0.20 eV under its start on that side of the top, so the barrier from that dip is higher. In r²SCAN the path from the end has to climb at least 0.88 eV out of a well past the top, which is more than its barrier. So no rate is given that way. In r²SCAN the path passes a well of at least 0.88 eV, so it is more than one step, and only one of its tops was climbed. In r²SCAN another route's end, with the products placed otherwise, lies 2.15 eV under this one's, so the barrier from there is that much higher.", "HSE06": 0.25, "HISS": 0.31, "r²SCAN": 0.16}, {"member": "H₂", "note": "The step is the O vacancy + H₂ → 2 H on its cations.", "HSE06": 2.95, "HISS": 3.33, "r²SCAN": 2.96, "r²SCAN+rVV10": 2.94, "RPBE": 2.52}, {"member": "a proton that strips its H", "note": "The step is H in the O vacancy + H on a nearby anion → the vacancy + H₂, in a cell of charge +2. In HSE06 and r²SCAN the program warned that an end may lie above its minimum, which would make the barrier from it too low. In HSE06 the path passes a well of at least 0.51 eV, so it is more than one step, and only one of its tops was climbed. In r²SCAN the path from the start has to climb at least 0.80 eV out of a well past the top, which is more than its barrier. So no rate is given that way. In r²SCAN the path passes a well of at least 0.80 eV, so it is more than one step, and only one of its tops was climbed. In r²SCAN another route's start, with the reactants placed otherwise, lies 0.10 eV under this one's, so the barrier from there is that much higher. In r²SCAN another route's end, with the products placed otherwise, lies 0.30 eV under this one's, so the barrier from there is that much higher.", "HSE06": 1.07, "HISS": 1.3, "r²SCAN": 1.06}], "agreement": {"margin": 0.05, "all methods": {"on_each_member's_sign": {"agree": 3, "disagree": 0}, "on_each_pair's_order": {"agree": 3, "disagree": 0}}, "HISS against HSE06": {"on_each_member's_sign": {"agree": 3, "disagree": 0}, "on_each_pair's_order": {"agree": 3, "disagree": 0}, "mean_difference": 0.223, "mean_absolute_difference_as_percent_of_the_mean_size": 15.7, "mean_absolute_difference_in_changes_between_members_as_percent_of_their_mean_size": 11.9}, "r²SCAN against HSE06": {"on_each_member's_sign": {"agree": 3, "disagree": 0}, "on_each_pair's_order": {"agree": 3, "disagree": 0}, "mean_difference": -0.03, "mean_absolute_difference_as_percent_of_the_mean_size": 2.6, "mean_absolute_difference_in_changes_between_members_as_percent_of_their_mean_size": 3.7}}}, {"quantity": "the reaction energy, in eV", "methods_and_checks": [{"for": ["H that leaves", "a proton that strips its H"], "about": "Plane-wave PAW DFT, with waves that fade out about a cutoff of 510 eV and end at 561, the one k-point (¼, ¼, ¼) and 0.01 eV of Gaussian smearing. A learned potential proposed each route, and r²SCAN and HSE06 each relaxed its ends and its elastic band, unless a member's note says otherwise. The other hybrids are single points on HSE06's path, and the other functionals on r²SCAN's. Each member has its own lowest route, so the partner atoms can differ, as well as what the series changes. A route has a start and an end. Each is this route's own local minimum, with the reactants or the products side by side, and their lowest form can lie well under it. Against 10 measured activation energies of H₂'s reaction with dangling bonds and of the H's loss, with zero-point terms, HSE06 was 0.35 eV off on average (16% of their size). That missed our marks, but beat predicting no change between like cases. The others' mean misses were: HISS 0.36 eV (17%), r²SCAN 0.39 eV (18%). At the Si and Ge of a channel, its barriers counted from H₂ in the gas were on average 0.33 eV too low (21%), and its energies to free an H atom 0.48 eV too high (18%). Some of the measured barriers count from H₂ dissolved in the oxide, which could move that first error by 0.1 eV (6%) either way. Those are all in Si, SiGe, SiC or SiO₂, and no other material's, passivant's or step's energy was checked. On amorphous SiO₂ on β-Ga₂O₃(-201): In HSE06 the clean stack has filled states on O up to 0.4 eV over the crystal's valence edge, which can take a hole from a defect."}, {"for": ["H₂"], "about": "Plane-wave PAW DFT, with waves that fade out about a cutoff of 510 eV and end at 561, the one k-point (¼, ¼, ¼) and 0.01 eV of Gaussian smearing. A learned potential proposed each route, and r²SCAN and HSE06 each relaxed its ends and its elastic band, unless a member's note says otherwise. The other hybrids are single points on HSE06's path, and the other functionals on r²SCAN's. Each member has its own lowest route, so the partner atoms can differ, as well as what the series changes. A route has a start and an end. Each is this route's own local minimum, with the reactants or the products side by side, and their lowest form can lie well under it. A site alone was relaxed once from the clean stack's structure, with no search for lower forms. Against 10 measured activation energies of H₂'s reaction with dangling bonds and of the H's loss, with zero-point terms, HSE06 was 0.35 eV off on average (16% of their size). That missed our marks, but beat predicting no change between like cases. The others' mean misses were: HISS 0.36 eV (17%), r²SCAN 0.39 eV (18%). At the Si and Ge of a channel, its barriers counted from H₂ in the gas were on average 0.33 eV too low (21%), and its energies to free an H atom 0.48 eV too high (18%). Some of the measured barriers count from H₂ dissolved in the oxide, which could move that first error by 0.1 eV (6%) either way. Those are all in Si, SiGe, SiC or SiO₂, and no other material's, passivant's or step's energy was checked. On amorphous SiO₂ on β-Ga₂O₃(-201): In HSE06 the clean stack has filled states on O up to 0.4 eV over the crystal's valence edge, which can take a hole from a defect."}], "members": [{"member": "H that leaves", "note": "The step is H in the O vacancy → the vacancy + H on a nearby anion, in a cell of charge +1. In HSE06 and r²SCAN the program warned that an end may lie above its minimum, which would make the barrier from it too low. In HSE06 the path from the end has to climb at least 1.01 eV out of a well past the top, which is more than its barrier. So no rate is given that way. In HSE06 the path passes a well of at least 1.01 eV, so it is more than one step, and only one of its tops was climbed. In HSE06 and r²SCAN the path dips at least 0.20 eV under its start on that side of the top, so the barrier from that dip is higher. In r²SCAN the path from the end has to climb at least 0.88 eV out of a well past the top, which is more than its barrier. So no rate is given that way. In r²SCAN the path passes a well of at least 0.88 eV, so it is more than one step, and only one of its tops was climbed. In r²SCAN another route's end, with the products placed otherwise, lies 2.15 eV under this one's, so the barrier from there is that much higher.", "HSE06": 2.47, "HISS": 2.76, "r²SCAN": 2.55}, {"member": "H₂", "note": "The step is the O vacancy + H₂ → 2 H on its cations.", "HSE06": -2.61, "HISS": -3.0, "r²SCAN": -2.54, "r²SCAN+rVV10": -2.5, "RPBE": -2.07}, {"member": "a proton that strips its H", "note": "The step is H in the O vacancy + H on a nearby anion → the vacancy + H₂, in a cell of charge +2. In HSE06 and r²SCAN the program warned that an end may lie above its minimum, which would make the barrier from it too low. In HSE06 the path passes a well of at least 0.51 eV, so it is more than one step, and only one of its tops was climbed. In r²SCAN the path from the start has to climb at least 0.80 eV out of a well past the top, which is more than its barrier. So no rate is given that way. In r²SCAN the path passes a well of at least 0.80 eV, so it is more than one step, and only one of its tops was climbed. In r²SCAN another route's start, with the reactants placed otherwise, lies 0.10 eV under this one's, so the barrier from there is that much higher. In r²SCAN another route's end, with the products placed otherwise, lies 0.30 eV under this one's, so the barrier from there is that much higher.", "HSE06": -0.52, "HISS": -0.67, "r²SCAN": -0.52}], "agreement": {"margin": 0.05, "all methods": {"on_each_member's_sign": {"agree": 3, "disagree": 0}, "on_each_pair's_order": {"agree": 3, "disagree": 0}}, "HISS against HSE06": {"on_each_member's_sign": {"agree": 3, "disagree": 0}, "on_each_pair's_order": {"agree": 3, "disagree": 0}, "mean_difference": -0.0833, "mean_absolute_difference_as_percent_of_the_mean_size": 14.8, "mean_absolute_difference_in_changes_between_members_as_percent_of_their_mean_size": 13.4}, "r²SCAN against HSE06": {"on_each_member's_sign": {"agree": 3, "disagree": 0}, "on_each_pair's_order": {"agree": 3, "disagree": 0}, "mean_difference": 0.05, "mean_absolute_difference_as_percent_of_the_mean_size": 2.7, "mean_absolute_difference_in_changes_between_members_as_percent_of_their_mean_size": 1.6}}}]}